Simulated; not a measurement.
{"material": "amorphous Bi₄₄Ba₄₀Pb₁₆ oxide", "family": "optical oxide films and glasses", "design": {"base": "Bi", "second": "Ba", "second_percent": 40, "third": "Pb", "third_percent": 16, "fourth": null, "fourth_percent": 0}, "nominal_atomic_percent": {"Ba": 18.02, "Bi": 19.82, "O": 54.95, "Pb": 7.21}, "method": "One cell of this glass, which learned potentials quenched from the melt and DFT then relaxed. One cell's values scatter about the glass's. Springs kept the hot anions from pairing. So fast a quench leaves more disorder than a real glass has, and the composition may really crystallise or unmix. VASP then calculated the cells in r²SCAN+rVV10 at one k-point, without spin. A cell counts as relaxed if no force is over 0.15 eV/Å. A learned potential proposes how the ions follow a strain or a field, and directions in which it slides are pinned. That can leave one cell's modulus a fifth too high. The moduli are Voigt's averages, an upper bound. Neighbours are counted within 1.32 times the cation's usual distance to its three nearest anions, and their means are over the cations. The mean bond length averages each kind of bond's median. The formation energy is from the elements' crystals and molecules, whose runs had their own cutoff and k-meshes, with no correction. The electrons' responses are plain r²SCAN's. The spectrum is of independent electrons on a finer mesh, with the empty bands raised by HSE06's shift. Tauc's line is fitted where α is 30,000 to 200,000 per cm, and no gap is given where it ends well below the cells' lowest transitions. The index is at 633 nm, from ε∞ in a finite field, with that spectrum's dispersion.", "check_against_measurements": {"summary": "Against measurements on dense films and bulk glasses of oxides and oxynitrides, this method's mean error, and its root-mean-square error in a change, were: density 1% low and 5% (45 cases); Young's modulus 18% low and 21% (29 cases); index 1% high and 3% (34 cases); dielectric constant κ 3% low and 37% (76 cases); Tauc gap 13% low and 23% (31 cases, and 1 with no value). Over amorphous materials of all sorts, they were 1% high and 2% for 50 bond lengths, and 1% high and 13% for 53 coordination numbers. No formation energy or thermal conductivity was compared.", "properties": {"density": {"bar": "met", "least_change_taken_as_resolved": "12%"}, "Young's modulus": {"bar": "missed, with an error in a change of 21% (23% among films), against a bar of 11% and 64% for predicting no change", "least_change_taken_as_resolved": "26%"}, "refractive index": {"bar": "missed, with an error in a change of 4.1% among films, against a bar of 3.5% and 19% for predicting no change", "least_change_taken_as_resolved": "7%"}, "dielectric constant κ": {"bar": "missed, with an error in a change of 37% (45% among films), against a bar of 15% and 90% for predicting no change", "least_change_taken_as_resolved": "57%"}, "Tauc gap": {"bar": "missed, with an error in a change of 23%, against a bar of 9% and 39% for predicting no change", "least_change_taken_as_resolved": "26%"}, "mean bond length": {"bar": "missed, with an error in a change of 2.7% among films, against a bar of 2% and 22% for predicting no change", "least_change_taken_as_resolved": "4%"}, "mean coordination number": {"bar": "missed, with an error in a change of 13% (15% among films), against a bar of 10% and 69% for predicting no change", "least_change_taken_as_resolved": "17%"}}}, "atoms_in_the_cell": {"Ba": 19, "Bi": 20, "O": 56, "Pb": 7}, "density_g_per_cm3": 7.003, "youngs_modulus_gpa": 34.126, "mean_coordination": 4.761, "mean_bond_length_angstrom": 2.48, "formation_energy_ev_per_atom": -1.904, "bulk_modulus_gpa": 28.579, "shear_modulus_gpa": 13.116, "failures": [], "structure_from_the_learned_potential": {"cubic_cell_side_angstrom": 13.154, "positions_angstrom": {"Ba": [[3.286, 8.832, 4.057], [5.673, 0.856, 12.83], [4.892, 2.4, 6.739], [0.47, 11.535, 3.367], [4.235, 11.035, 6.817], [8.875, 1.892, 10.871], [0.047, 10.513, 11.008], [7.169, 12.834, 8.125], [5.125, 13.018, 3.758], [2.25, 4.109, 12.545], [10.197, 9.917, 7.594], [8.829, 11.069, 11.404], [1.833, 0.515, 9.94], [2.433, 4.376, 4.09], [12.061, 3.992, 1.379], [9.209, 6.184, 8.915], [5.302, 6.825, 1.356], [1.627, 7.393, 1.312], [5.8, 5.67, 5.26]], "Bi": [[7.103, 9.109, 5.45], [11.624, 4.063, 6.368], [12.62, 7.102, 8.03], [11.356, 0.455, 8.387], [6.928, 10.277, 2.033], [3.492, 10.891, 0.914], [10.576, 9.262, 0.906], [3.016, 7.634, 11.12], [9.068, 5.945, 3.544], [4.278, 11.055, 10.745], [1.612, 3.955, 8.391], [0.725, 10.449, 7.228], [8.572, 4.659, 13.001], [12.182, 3.397, 10.845], [6.197, 4.01, 9.631], [11.534, 1.688, 3.917], [12.221, 0.452, 13.026], [2.1, 1.5, 1.827], [3.299, 7.33, 7.432], [1.429, 0.878, 5.772]], "O": [[12.696, 0.315, 4.961], [10.562, 2.346, 5.735], [9.405, 4.613, 1.943], [1.949, 12.003, 5.771], [10.323, 3.725, 12.386], [4.894, 3.343, 4.375], [3.018, 11.147, 9.109], [8.009, 11.904, 2.688], [9.677, 12.522, 9.03], [0.704, 8.896, 3.2], [11.037, 10.291, 2.731], [4.055, 13.034, 11.127], [5.523, 11.605, 1.07], [9.958, 3.983, 7.768], [5.376, 0.04, 6.346], [6.72, 4.665, 7.724], [8.689, 8.999, 9.51], [1.446, 3.457, 1.819], [8.337, 4.72, 5.053], [12.388, 10.217, 5.726], [12.848, 12.204, 8.777], [6.941, 10.251, 7.208], [3.491, 6.351, 12.667], [6.233, 11.127, 9.888], [3.491, 6.44, 2.989], [4.008, 2.359, 1.143], [11.513, 1.427, 10.286], [1.442, 6.488, 10.396], [4.823, 8.093, 6.234], [3.986, 8.976, 1.431], [2.705, 2.275, 7.983], [0.124, 5.574, 13.025], [10.772, 7.432, 7.206], [0.707, 12.718, 12.197], [1.197, 3.136, 10.297], [7.963, 4.501, 10.59], [11.76, 6.127, 9.691], [2.461, 1.375, 3.972], [12.717, 3.356, 4.307], [1.702, 8.823, 12.19], [8.155, 0.083, 12.592], [12.988, 3.043, 7.626], [12.865, 0.697, 1.885], [11.197, 10.561, 12.614], [9.014, 9.991, 5.109], [3.032, 11.433, 2.829], [1.984, 8.71, 6.484], [8.578, 9.716, 0.558], [3.137, 5.571, 6.375], [12.702, 9.088, 8.73], [6.727, 2.041, 9.233], [7.188, 6.646, 3.13], [5.861, 10.315, 4.273], [6.576, 1.342, 2.252], [12.937, 2.438, 12.59], [7.645, 2.834, 13.124]], "Pb": [[9.765, 11.684, 4.009], [5.711, 3.345, 2.298], [8.396, 3.092, 6.547], [8.585, 1.048, 1.383], [6.631, 9.019, 9.072], [12.718, 7.053, 11.53], [12.018, 8.566, 4.272]]}}, "structure_relaxed_by_dft": {"cubic_cell_side_angstrom": 12.939, "positions_angstrom": {"Ba": [[3.187, 8.696, 4.006], [5.607, 0.865, 12.471], [4.795, 2.448, 6.716], [0.401, 11.356, 3.298], [4.205, 10.84, 6.668], [8.857, 2.026, 10.597], [0.122, 10.322, 10.79], [6.939, 12.663, 8.185], [4.998, 12.919, 3.674], [2.447, 3.914, 12.346], [9.994, 9.826, 7.43], [8.707, 10.873, 11.199], [1.68, 0.617, 9.775], [2.368, 4.284, 4.121], [11.877, 3.905, 1.408], [9.034, 6.047, 8.607], [5.313, 6.767, 1.366], [1.622, 7.138, 1.259], [5.733, 5.541, 5.218]], "Bi": [[6.995, 8.884, 5.349], [11.277, 3.912, 6.393], [12.454, 7.024, 7.636], [11.178, 0.528, 8.262], [6.744, 10.122, 1.956], [3.301, 10.727, 0.876], [10.447, 9.08, 0.886], [3.102, 7.594, 10.944], [9.031, 5.878, 3.646], [4.148, 10.908, 10.593], [1.528, 3.989, 8.181], [0.731, 10.307, 7.13], [8.452, 4.669, 12.864], [12.118, 3.512, 10.804], [6.024, 4.102, 9.657], [11.204, 1.635, 3.851], [11.993, 0.429, 12.718], [1.925, 1.489, 1.817], [3.313, 7.195, 7.407], [1.326, 0.871, 5.767]], "O": [[12.392, 0.287, 4.923], [10.233, 2.177, 5.743], [9.273, 4.483, 2.076], [1.923, 11.78, 5.676], [10.196, 3.675, 12.265], [4.846, 3.226, 4.285], [2.885, 10.715, 8.946], [7.847, 11.768, 2.55], [9.47, 12.343, 8.867], [0.682, 8.697, 3.045], [10.873, 10.17, 2.674], [4.057, 0.013, 10.583], [5.355, 11.438, 0.928], [9.705, 3.555, 7.965], [5.278, 0.077, 6.295], [6.535, 4.71, 7.73], [8.595, 8.74, 9.335], [1.465, 3.54, 1.823], [8.392, 4.748, 5.309], [12.17, 10.078, 5.594], [12.691, 11.973, 8.498], [6.9, 10.093, 7.103], [3.516, 6.192, 12.436], [6.153, 10.813, 9.841], [3.47, 6.314, 2.99], [3.905, 2.198, 1.075], [11.534, 1.265, 10.237], [1.544, 6.587, 9.965], [4.785, 7.978, 6.114], [3.867, 8.807, 1.385], [2.602, 2.266, 7.799], [0.04, 5.159, 12.299], [10.554, 7.301, 6.856], [0.798, 12.446, 12.104], [1.312, 3.219, 10.146], [7.829, 4.665, 10.549], [11.675, 5.901, 9.296], [2.33, 1.422, 3.952], [12.34, 3.364, 4.308], [1.733, 8.704, 12.059], [8.072, 0.138, 12.269], [12.742, 2.858, 7.509], [12.499, 0.848, 1.902], [11.074, 10.436, 12.412], [8.919, 9.714, 4.901], [2.961, 11.295, 2.829], [1.867, 8.353, 6.393], [8.426, 9.479, 0.537], [3.199, 5.332, 6.448], [12.406, 8.928, 8.549], [6.537, 2.117, 9.259], [7.127, 6.593, 3.216], [5.775, 10.138, 4.172], [6.481, 1.362, 2.165], [12.891, 2.355, 12.442], [7.461, 2.867, 12.868]], "Pb": [[9.553, 11.517, 3.938], [5.573, 3.321, 2.176], [8.177, 2.909, 6.543], [8.483, 1.073, 1.305], [6.527, 8.782, 8.918], [12.541, 6.93, 11.082], [11.762, 8.409, 4.196]]}}, "run_times": ["melt and quench on the learned potential PET-MAD-S 1.6 (with VASP's single points, to correct its pressure), 6 runs (100 to 102 atoms): 8,184 to 12,445 s each on 4 vCPUs (AMD EPYC).", "r²SCAN+rVV10 relaxation in VASP, 6 runs (100 to 102 atoms): 1,350 to 7,626 s each on 16 vCPUs (AMD EPYC, Intel Xeon).", "r²SCAN response to a field in VASP, 4 runs (100 to 102 atoms): 1,924 to 3,330 s each on 16 vCPUs (AMD EPYC, Intel Xeon).", "r²SCAN+rVV10 force constants in VASP, 4 runs (100 to 102 atoms): 1,014 to 1,714 s each on 16 vCPUs (AMD EPYC).", "r²SCAN+rVV10 elastic constants in VASP, 6 runs (100 to 102 atoms): 898 to 2,382 s each on 16 vCPUs (AMD EPYC, Intel Xeon).", "HSE06 levels in VASP, 4 runs (100 to 102 atoms): 601 to 760 s each on 16 vCPUs (AMD EPYC, Intel Xeon).", "r²SCAN optical spectrum in VASP, 4 runs (100 to 102 atoms): 762 to 1,230 s each on 16 vCPUs (AMD EPYC, Intel Xeon)."]}